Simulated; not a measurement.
{"formula": "YIn3Te4", "space_group": "R-3m", "property": "relaxed structure and formation energy", "method": {"name": "r²SCAN+rVV10", "program": "dft"}, "notes": ["A learned potential took the relaxation's first steps, and DFT finished it. No distortion of lower symmetry was looked for, except any that an order of spins or orbitals brings, so the crystal may be unstable against one.", "The values with spin–orbit coupling rest on a further run, with no atom moved. All the others leave it out.", "The hull is built from a list of measured and predicted phases of these elements, in the same method. Most of those were relaxed by a learned potential and then loosely by DFT, which in a few left the potential's cell as it was.", "In our tests the cohesive energies of 22 transition metals missed by 0.4 eV per atom on average, and a compound carries its elements' errors in proportion.", "The states at the Fermi level are averaged over about 0.1 eV.", "A label such as In1 counts that element's sites, in the structure's order.", "The formation energy is relative to hcp Y (ferromagnetic in r²SCAN+rVV10, unlike the real metal; the moments lower that metal by about 40 meV per Y atom), fcc In and trigonal Te.", "Our list of phases has no other structure of this formula, so none was compared."], "structure": {"cell": {"a": 4.364, "c": 46.034}, "sites": [["Y", "3a", 0, 0, 0], ["In", "3b", 0, 0, 0.5], ["In", "6c", 0, 0, 0.2467], ["Te", "6c", 0, 0, 0.1292], ["Te", "6c", 0, 0, 0.3721]], "relaxed_in": "r²SCAN+rVV10", "before_relaxation": {"source": "a calculated one from the Alexandria database", "space_group": "R-3m", "cell": {"a": 4.407, "c": 46.992}, "sites": [["Y", "3a", 0, 0, 0], ["In", "3b", 0, 0, 0.5], ["In", "6c", 0, 0, 0.2473], ["Te", "6c", 0, 0, 0.1298], ["Te", "6c", 0, 0, 0.3713]]}}, "values": {"formation_energy_eV_per_atom": -0.739, "energy_above_hull_meV_per_atom": 62, "cohesive_energy_eV_per_atom": 3.53, "band_gap_eV": 0.0, "states_at_fermi_level_per_eV_per_atom": 0.21, "unenhanced_sommerfeld_coefficient_mJ_per_K2_per_mol_of_atoms": 0.49, "density_g_per_cm3": 6.19, "volume_Å3_per_atom": 31.63, "magnetic_order": "none", "formation_energy_with_spin_orbit_eV_per_atom": -0.732, "band_gap_with_spin_orbit_eV": 0.0, "states_at_fermi_level_with_spin_orbit_per_eV_per_atom": 0.21, "dimensions_of_bonding": 3, "is_polar": false, "nearest_neighbours_Å": {"In–Te": 3.05, "Y–Te": 3.09}, "neighbours": {"Y": "6 Te at 3.09 Å [YTe₆ octahedron]", "In1": "6 Te at 3.05 Å [InTe₆ octahedron]", "In2": "6 Te (3 at 3.19 and 3 at 3.35 Å) [InTe₆ octahedron, angles 81 to 96°]", "Te1": "6 In (3 at 3.05 and 3 at 3.19 Å)", "Te2": "3 Y at 3.09 Å and 3 In at 3.35 Å"}, "lowest_mixture_of_other_formulas": [{"formula": "In4Te3", "space_group": "Pnnm", "share_of_atoms": 0.438, "formation_energy_eV_per_atom": -0.377, "structure_is_from": "the Materials Project"}, {"formula": "Y2Te3", "space_group": "Fddd", "share_of_atoms": 0.312, "formation_energy_eV_per_atom": -1.685, "structure_is_from": "the Materials Project"}, {"formula": "InTe", "space_group": "R3m", "share_of_atoms": 0.25, "formation_energy_eV_per_atom": -0.439, "structure_is_by_analogy": true}], "energy_above_that_mixture_meV_per_atom": 62}, "notes_on_the_results": {"notes": ["Through its 6 Te, Y shares edges with 6 Y and 6 In, and corners with 6 In. Through its 6 Te, In1 shares edges with 12 In, and corners with 6 In (In–Te–In 177°). Through its 6 Te, In2 shares edges with 3 Y and 9 In, and corners with 3 Y and 3 In (In–Te–In 177°).", "No lower state came from starting with parallel spins.", "Its electrons could fill whole bands, but these overlap the next by at least 1.09 eV."], "on_the_method": {"known_error": "On compounds with a large volume per atom in our tests, it missed measured formation enthalpies by 0.06 eV per atom and volumes by 1.7% on average. Its competing phases and elements may have used any of our builds. Put on one zero, their energies agreed within 0.13 meV per atom in nine of ten, but about one magnetic run in fifty ended in another state."}}, "run_times": {"relaxation_and_ground_state": ["The learned potential PET-MAD, first guess at the structure, which DFT may not use (8 atoms): 10 s on 4 vCPUs (AMD EPYC).", "r²SCAN+rVV10 single point, 4 runs (8 atoms): from 7 s (128 k-points, light settings) to 14 s (128 k-points, spin-polarised, light settings) on 4 vCPUs (AMD EPYC), summing to 41 s.", "r²SCAN+rVV10 relaxation, 2 runs (8 atoms): 11 s (169 k-points, 7 steps) and 14 s (432 k-points, 4 steps) on 16 vCPUs (AMD EPYC).", "r²SCAN+rVV10 single point with band energies (8 atoms, 196 k-points, bands at 111 k-points): 9 s on 16 vCPUs (AMD EPYC).", "r²SCAN+rVV10 single point with density of states (8 atoms, 100 k-points, 800-point k-mesh for the density of states): 8 s on 16 vCPUs (AMD EPYC).", "r²SCAN+rVV10+SOC single point with density of states (8 atoms, 100 k-points, 800-point k-mesh for the density of states): 18 s on 16 vCPUs (AMD EPYC).", "Together these used 19 vCPU-minutes."]}}